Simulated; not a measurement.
{"formula": "SnV4S8", "space_group": "F-43m", "property": "dielectric response", "method": {"name": "r²SCAN+U (U = 1 eV on V) finite displacements for the vibrations and the Born charges, by forces and Berry phases, and PBEsol+U (U = 2.4 eV on V) perturbation theory for the electronic permittivity, at 0 K, in its magnetic order", "program": "dft", "known_error": "In our tests on magnetic insulators, nearly all with a U, PBEsol's electronic permittivity on its own structures was typically 17% above the measured one (17 crystals, whose mean errors ran from 5 to 40%), and in CrN, where it stood in as it does here, both permittivities were about 35% above those of one measured film."}, "notes": ["The indices and the reflectance, at normal incidence, hold well below the gap and above the vibrations, and the polarisability is by Clausius and Mossotti's relation. A single permittivity is a mean over directions, and the single index and the reflectance follow from the mean electronic permittivity. The principal indices are listed lowest first, and the birefringence is their spread.", "Tensors have x along a and y in the plane of a and b.", "The listed frequencies are harmonic, at Γ and transverse, with each degenerate set given once. Stability away from Γ wasn't calculated.", "The static permittivity is for a cell that keeps its shape, so it leaves out any part from a piezoelectric strain.", "The values leave out spin–orbit coupling.", "The remaining notes are on the crystal's structure and ground state.", "r²SCAN can choose the wrong magnetic order, or give one to a crystal that really has none."], "caution": "Some of these results are doubtful; see the notes after them.", "values": {"static_permittivity": 13.4, "electronic_permittivity": 11.2, "ionic_permittivity": 2.16, "refractive_index": 3.35, "principal_refractive_indices": [3.302, 3.357, 3.384], "birefringence": 0.082, "reflectance_below_the_gap": 0.292, "electronic_polarisability_Å3_per_formula_unit": 47.3, "static_permittivity_tensor": [[12.7, 0, -0.5], [0, 13.3, 0], [-0.5, 0, 14.1]], "electronic_permittivity_tensor": [[11.0, 0, -0.2], [0, 11.3, 0], [-0.2, 0, 11.4]], "born_charges_e": [{"site": "Sn", "mean": 3.24, "tensor": [[3.1, 0, -0.01], [0, 3.18, 0], [0.07, 0, 3.43]]}, {"site": "V1", "mean": 1.98, "tensor": [[1.21, -0.49, -0.74], [-0.31, 1.86, -0.71], [-0.85, -0.62, 2.87]]}, {"site": "V2", "mean": 1.66, "tensor": [[1.86, 0.32, 0.61], [0.31, 1.83, 0.76], [0.5, 0.63, 1.31]]}, {"site": "S1", "mean": -1.68, "tensor": [[-1.61, 0.22, 0.18], [0.35, -1.85, -0.13], [0.25, -0.27, -1.58]]}, {"site": "S2", "mean": -0.85, "tensor": [[-0.5, 0.38, -0.16], [0.43, -1.07, 0.23], [-0.14, 0.21, -0.98]]}, {"site": "S3", "mean": -1.76, "tensor": [[-1.68, -0.17, -0.04], [-0.13, -1.67, -0.19], [-0.23, -0.16, -1.93]]}, {"site": "S4", "mean": -0.97, "tensor": [[-0.82, 0.28, 0.16], [0.24, -0.69, -0.07], [0.44, -0.28, -1.4]]}], "infrared_active_frequencies_cm-1": [107, 110, 111, 115, 123, 129, 155, 169, 177, 182, 190, 207, 210, 212, 223, 232, 233, 254, 271, 272, 276, 280, 280, 288, 293, 301, 304, 316, 342, 342, 348, 362, 373, 394, 397, 402], "permittivity_that_each_adds": [0.0, 0.02, 0.01, 0.01, 0.05, 0.0, 0.02, 0.0, 0.04, 0.01, 0.01, 0.02, 0.0, 0.02, 0.02, 0.01, 0.0, 0.24, 0.38, 0.15, 0.02, 0.27, 0.03, 0.06, 0.0, 0.13, 0.0, 0.2, 0.09, 0.07, 0.11, 0.0, 0.0, 0.02, 0.05, 0.08], "other_optical_frequencies_cm-1": [], "highest_polar_longitudinal_frequency_cm-1": 407}, "structure": {"cell": {"a": 9.986}, "sites": [["Sn", "4a", 0, 0, 0], ["V", "16e", 0.3924, 0.3924, 0.3924], ["S", "16e", 0.1396, 0.1396, 0.1396], ["S", "16e", 0.6236, 0.6236, 0.6236]], "relaxed_in": "r²SCAN", "starting_structure": "a calculated one, made by putting other elements into a structure from the Materials Project or the Crystallography Open Database and relaxing it with the learned potential PET-OMat"}, "ground_state": {"method": "r²SCAN", "program": "dft", "energy_above_hull_meV_per_atom": 12, "magnetic_order": "antiferromagnetic"}, "notes_on_the_results": {"notes": ["In r²SCAN the gap is under 0.3 eV, so the crystal was relaxed again in r²SCAN+U, with a U of 1 eV on V. These results are for that crystal, and the structure that is given is the one from which it began. The new cell is 3.1% larger, with the space group C2, and its gap on the k-mesh is 0.70 eV. Any axes, sites and symmetries in these results are that group's.", "Perturbation theory here doesn't take r²SCAN with spin, so the electronic permittivity is PBEsol+U's, on the same structure. HSE06 gave no electronic permittivity. The response to a field didn't converge with the k-points of our usual mesh, and no finer one was run. So PBEsol stood in for HSE06, with a U of 2.4 eV on V. In our tests PBEsol+U's value was 8 to 34% above HSE06's in seven magnets, and 81% in one with a narrow gap, so it doesn't compare well with another crystal's in HSE06.", "Of the 2.16 that the ions add to the mean permittivity, 0.38 comes from the vibration at 271 cm⁻¹ (kinetic energy 55% S and 43% V), 0.27 from that at 280 cm⁻¹ (71% S and 24% V) and 0.24 from that at 254 cm⁻¹ (71% S and 25% V). The polar vibrations' mean frequency, weighted by what each adds and taken over inverse squares, is 277 cm⁻¹. That leaves out those under 129 cm⁻¹, which together add only 0.10.", "The lowest optical vibration's kinetic energy is 52% Sn, 24% V and 24% S, and the highest one's 58% S and 42% V.", "In r²SCAN+U the crystal relaxed again into space group F222. So the given structure's own values may differ.", "With so narrow a gap the electronic permittivity can be far off.", "For comparison, the crystal was relaxed again and calculated wholly in PBEsol, with a U of 2.4 eV on V. Against the new cell's, its volume there is 3.9% smaller. Its gap on the k-mesh is then 0.43 eV. That gives a mean electronic permittivity of 12.17 and a static one of 14.0, with the lowest vibration at 101 cm⁻¹. That relaxation, and any run in PBEsol with phonons or Berry phases, count in this record's times, but not in its values.", "The remaining notes are on the crystal's structure and ground state.", "In its magnetic order, a distortion strains the crystal by up to 1.1% and shifts atoms by up to 0.04 Å, which is averaged out in the structure that is given.", "Calculated moments can open a gap as narrow as this crystal's in one that is really a metal, as r²SCAN's do in TaSe₂, though a real gap may also be wider."]}, "run_times": {"this_property": ["r²SCAN+U single point, 3 runs (26 atoms, 36 k-points, spin-polarised): 30 to 45 s each on 4 vCPUs (Intel Xeon), summing to 1.9 min.", "r²SCAN+U single point, 4 runs (26 atoms, spin-polarised): from 8 s (24 k-points) to 84 s (128 k-points) on 16 vCPUs, summing to 2.4 min.", "r²SCAN+U search for the lowest filling of the orbitals, 2 runs (26 atoms, 4 k-points, spin-polarised, light settings): 87 s to 7.7 min each on 4 vCPUs (Intel Xeon).", "r²SCAN+U relaxation, 4 runs (26 atoms, spin-polarised): from 34 s (36 k-points, 7 steps) to 1.7 min (32 k-points, 6 steps) on 16 vCPUs, summing to 4.2 min.", "r²SCAN+U single point with band energies, 3 runs (26 atoms, 72 k-points, spin-polarised): from 22 s (bands at 16 k-points) to 2.3 min (bands at 88 k-points) on 16 vCPUs, summing to 3.8 min.", "r²SCAN+U finite-difference Γ-point phonons with their ground state (26 atoms, 72 k-points, spin-polarised): 2.2 h on 16 vCPUs (Intel Xeon).", "r²SCAN+U single point with Berry-phase polarisation, 40 runs (26 atoms, 144 k-points, spin-polarised): 43 s to 7.0 min each on 16 vCPUs, summing to 1.8 h.", "HSE06 single point (26 atoms, 18 k-points, spin-polarised): 15 min on 16 vCPUs (AMD EPYC).", "HSE06 DFPT permittivity and Born charges with their ground state (26 atoms, 18 k-points, spin-polarised): 4.2 h on 32 vCPUs (Intel Xeon).", "PBEsol+U single point, 7 runs (26 atoms, 24 k-points, spin-polarised): 34 to 61 s each on 4 vCPUs (Intel Xeon), summing to 4.6 min.", "PBEsol+U single point, 2 runs (26 atoms, spin-polarised): 13 s (72 k-points) and 24 s (128 k-points) on 16 vCPUs (AMD EPYC).", "PBEsol+U search for the lowest filling of the orbitals (26 atoms, 4 k-points, spin-polarised, light settings): 91 s on 4 vCPUs (Intel Xeon).", "PBEsol+U single point with band energies, 5 runs (26 atoms, spin-polarised): from 19 s (72 k-points, bands at 24 k-points) to 2.2 min (72 k-points, bands at 88 k-points) on 16 vCPUs (AMD EPYC), summing to 4.3 min.", "PBEsol+U DFPT permittivity and Born charges with their ground state (26 atoms, 72 k-points, further k-points of its own for the field's response, spin-polarised): 4.8 min on 16 vCPUs (AMD EPYC).", "PBEsol+U relaxation, 2 runs (26 atoms, spin-polarised): 23 s (96 k-points, 2 steps) and 56 s (32 k-points, 8 steps) on 16 vCPUs.", "PBEsol+U DFPT Γ-point phonons, permittivity and Born charges with their ground state (26 atoms, 96 k-points, further k-points of its own for the field's response, spin-polarised): 11 min on 16 vCPUs (AMD EPYC).", "Together these used 213 vCPU-hours."]}}